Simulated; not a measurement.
{"formula": "Y6SnTe3Se2", "space_group": "C2/m", "property": "Mössbauer parameters", "of": {"nucleus": "119Sn"}, "method": {"name": "r²SCAN+rVV10", "program": "dft", "known_error": "In our tests its isomer shifts missed 27 measured ones by 0.12 mm/s on average, and its splittings were typically a quarter off, and too large for tin(II)."}, "notes": ["The parameters are for atoms at rest. Velocities are for the γ ray of 23.87 keV. The splitting has the sign of eQVzz, for the excited level's tabulated quadrupole moment Q of −132 mb (Stone, IAEA, INDC(NDS)-0833, 2021).", "The isomer shift is against CaSnO₃ or SnO₂, from the density at the nucleus by a straight line that is fitted to the measured shifts of 27 sites. How well it ranks similar crystals hasn't been tested.", "Spin–orbit coupling is left out, which can move the gradients at and beside Sn and Te. In our tests it moved some heavy elements' by next to nothing, and Bi's in Bi₂Se₃ by over half."], "caution": "Some of these results are doubtful; see the notes after them.", "structure": {"cell": {"a": 7.337, "b": 12.687, "c": 7.479, "beta": 109.03}, "sites": [["Y", "4i", 0.2659, 0, 0.7763], ["Y", "8j", 0.2455, 0.1699, 0.226], ["Sn", "2a", 0, 0, 0], ["Te", "2d", 0, 0.5, 0.5], ["Te", "4h", 0, 0.1644, 0.5], ["Se", "4g", 0, 0.3329, 0]], "relaxed_in": "r²SCAN+rVV10", "starting_structure": "a calculated one from the Alexandria database"}, "values": {"sites": {"Sn": {"isomer_shift_mm_per_s": 1.85, "quadrupole_splitting_mm_per_s": -0.06}}}, "ground_state": {"method": "r²SCAN+rVV10", "program": "dft", "energy_above_hull_meV_per_atom": 24, "magnetic_order": "none"}, "notes_on_the_results": {"notes": ["At Sn, a coarser mesh of k-points changes the quadrupole splitting by 0.02 mm/s.", "So its gradient, in 10²¹ V/m², isn't given as a value: Vzz = +0.68 at 45° to its shortest bond (to Y) and η = 0.20.", "By Löwdin's projections, Sn's valence shell holds 1.34 s and 3.42 p electrons, of which the p orbital along the axis of Vzz holds 1.14 electrons, and the two across it 1.14 each on average. These counts move charge from anions to cations, so they compare only between sites with like neighbours, and to about 0.03 electron. In our tests an imbalance of under 0.2 electron followed the gradient poorly. In a few test crystals an s electron was worth about +3.6 mm/s of shift, and a p electron −0.4."]}, "run_times": {"this_property": ["r²SCAN+rVV10 single point with electric field gradients, 2 runs (12 atoms): 18 s (256 k-points) and 32 s (576 k-points) on 16 vCPUs (AMD EPYC).", "r²SCAN+rVV10 single point (12 atoms, 256 k-points): 28 s on 16 vCPUs (AMD EPYC).", "Together these used 21 vCPU-minutes."]}}